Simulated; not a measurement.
{"formula": "Nb3O8", "space_group": "Pmma", "property": "electric field gradients and quadrupole couplings", "method": {"name": "r²SCAN", "program": "dft", "known_error": "In our tests on 74 crystals, none a known magnet or with a U, 83 quadrupole couplings lay typically 10% from the measured ones, but small ones can be far off, and in four salts with nearly degenerate d orbitals Fe's Mössbauer splittings were mostly 1.6 to 3 times too large."}, "notes": ["The gradients are for atoms at rest. Vzz is the tensor's principal value of largest size. A coupling is the size of eQVzz/h, for the isotope's tabulated quadrupole moment Q (Stone, IAEA, INDC(NDS)-0833, 2021). A site's number counts its element's sites in the structure's order.", "The gradients are those of the magnetic state, whose order, uneven filling of the orbitals or slight distortion can give a site a gradient or an asymmetry that the structure's symmetry forbids. Where it makes a site's atoms differ, the largest is given. An NQR line leaves out the hyperfine field of that order, which would split it.", "The remaining notes are on the crystal's structure and ground state.", "r²SCAN can give a metal moments that are too large, or that the real one lacks, and can choose the wrong order."], "caution": "Some of these results are doubtful; see the notes after them.", "structure": {"cell": {"a": 16.884, "b": 3.88, "c": 9.056}, "sites": [["Nb", "2e", 0.25, 0, 0.06], ["Nb", "2e", 0.25, 0, 0.6887], ["Nb", "4i", 0.059, 0, 0.8173], ["Nb", "4i", 0.1292, 0, 0.4008], ["O", "2a", 0, 0, 0], ["O", "2e", 0.25, 0, 0.4614], ["O", "2f", 0.25, 0.5, 0.0425], ["O", "2f", 0.25, 0.5, 0.6976], ["O", "4i", 0.0217, 0, 0.3299], ["O", "4i", 0.1326, 0, 0.6233], ["O", "4i", 0.1681, 0, 0.2018], ["O", "4i", 0.1749, 0, 0.8787], ["O", "4j", 0.066, 0.5, 0.8206], ["O", "4j", 0.1257, 0.5, 0.4169]], "relaxed_in": "r²SCAN", "starting_structure": "a guess, made by putting other elements into another crystal's structure, and relaxing or resizing it with learned potentials"}, "values": {"sites": {"Nb1": {"Vzz_1e21_V_per_m2": 6.32, "asymmetry": 0.81, "Vzz_axis": "along a", "isotope": "93Nb", "quadrupole_coupling_size_MHz": 48.9, "highest_NQR_line_MHz": 7.69}, "Nb2": {"Vzz_1e21_V_per_m2": -11.1, "asymmetry": 0.32, "Vzz_axis": "along b (towards a neighbouring O)", "isotope": "93Nb", "quadrupole_coupling_size_MHz": 86.3, "highest_NQR_line_MHz": 14.3}, "Nb3": {"Vzz_1e21_V_per_m2": -10.2, "asymmetry": 0.49, "Vzz_axis": "along b (towards a neighbouring O)", "isotope": "93Nb", "quadrupole_coupling_size_MHz": 78.7, "highest_NQR_line_MHz": 12.9}, "Nb4": {"Vzz_1e21_V_per_m2": 11.1, "asymmetry": 0.3, "Vzz_axis": "at 50° to its shortest bond (to O)", "isotope": "93Nb", "quadrupole_coupling_size_MHz": 86.2, "highest_NQR_line_MHz": 14.3}, "O1": {"Vzz_1e21_V_per_m2": -1.12, "asymmetry": 0.87, "isotope": "17O", "quadrupole_coupling_size_MHz": 0.691, "highest_NQR_line_MHz": 0.187}, "O2": {"Vzz_1e21_V_per_m2": null}, "O3": {"Vzz_1e21_V_per_m2": -1.44, "asymmetry": 0.21, "isotope": "17O", "quadrupole_coupling_size_MHz": 0.891, "highest_NQR_line_MHz": 0.265}, "O4": {"Vzz_1e21_V_per_m2": -1.05, "asymmetry": 0.82, "isotope": "17O", "quadrupole_coupling_size_MHz": 0.651, "highest_NQR_line_MHz": 0.177}, "O5": {"Vzz_1e21_V_per_m2": -2.18, "asymmetry": 0.58, "isotope": "17O", "quadrupole_coupling_size_MHz": 1.35, "highest_NQR_line_MHz": 0.382}, "O6": {"Vzz_1e21_V_per_m2": -1.74, "asymmetry": 0.56, "isotope": "17O", "quadrupole_coupling_size_MHz": 1.08, "highest_NQR_line_MHz": 0.307}, "O7": {"Vzz_1e21_V_per_m2": -2.52, "asymmetry": 0.29, "isotope": "17O", "quadrupole_coupling_size_MHz": 1.56, "highest_NQR_line_MHz": 0.46}, "O8": {"Vzz_1e21_V_per_m2": -1.06, "asymmetry": 0.78, "isotope": "17O", "quadrupole_coupling_size_MHz": 0.654, "highest_NQR_line_MHz": 0.179}, "O9": {"Vzz_1e21_V_per_m2": -1.55, "asymmetry": 0.69, "isotope": "17O", "quadrupole_coupling_size_MHz": 0.961, "highest_NQR_line_MHz": 0.267}, "O10": {"Vzz_1e21_V_per_m2": 1.56, "asymmetry": 0.71, "isotope": "17O", "quadrupole_coupling_size_MHz": 0.967, "highest_NQR_line_MHz": 0.269}}}, "ground_state": {"method": "r²SCAN", "program": "dft", "energy_above_hull_meV_per_atom": 113, "magnetic_order": "ferromagnetic", "kind_of_order_is_decided_in_this_method": false}, "notes_on_the_results": {"notes": ["In 10²¹ V/m², Vzz comes out as +0.56 (asymmetry 0.63) at O2. That isn't given as a value, since it changes much with the k-points.", "By Löwdin's projections, Nb2's d orbitals hold 2.96 electrons, and dxy + dx²−y² − (dxz + dyz)/2 − dz² is −0.06, with z along the axis of Vzz; Nb3's d orbitals hold 2.94 electrons, and dxy + dx²−y² − (dxz + dyz)/2 − dz² is −0.07, with z along the axis of Vzz; Nb4's d orbitals hold 2.94 electrons, and dxy + dx²−y² − (dxz + dyz)/2 − dz² is +0.07, with z along the axis of Vzz. These counts move charge from anions to cations, so they compare only between sites with like neighbours, and to about 0.03 electron. A positive imbalance makes Vzz more positive, but uneven p orbitals, which aren't counted, often outweigh it.", "At O1, O3, O4, O5, O6, O7, O8, O9 and O10, a coarser mesh of k-points may change the gradient by up to a quarter, or by 0.04 × 10²¹ V/m² where it is small.", "Where the asymmetry is near 1, Vzz's sign and axis say little.", "The remaining notes are on the crystal's structure and ground state.", "The magnetic order is undecided, since the lowest states are too close to rank with confidence.", "The ground state's Fermi level lies about 0.5 eV below a gap of about 1.9 eV, with 4 holes between them for every 44 atoms. The crystal's carriers and moments are those of holes in its anions' p bands. A functional without exact exchange spreads such holes too far, and so can a hybrid on the same symmetric structure. A real crystal would probably trap them, on single anions or in bonds between two, and not be a magnetic metal."]}, "run_times": {"this_property": ["r²SCAN single point with electric field gradients, 2 runs (44 atoms, spin-polarised): 85 s (96 k-points) and 2.0 min (168 k-points) on 16 vCPUs (AMD EPYC).", "r²SCAN single point (44 atoms, 144 k-points, spin-polarised): 2.6 min on 16 vCPUs (AMD EPYC).", "Together these used 96 vCPU-minutes."]}}